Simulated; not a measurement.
{"formula": "KBr", "space_group": "Fm-3m", "property": "sound speeds, the Debye temperature, and rough estimates of the thermal conductivity", "method": {"name": "Christoffel's equation for sound, starting from the crystal as relaxed in revPBE", "program": "dft", "run_in": "revPBE", "by_quantity": ["Debye temperature, longitudinal speed of sound, transverse speed of sound: revPBE, from the elastic constants"], "in_general": "The elastic constants, from strained cells in the ground state's own method, give the speeds and the Debye temperature. Cahill's model gives the conductivity of a glass, and Slack's formula a rough one for the crystal, with no scattering calculated and the anharmonicity guessed from Poisson's ratio. In our test on 51 measured crystals, with r²SCAN's elastic constants, Slack's was typically off by a factor of 2.6, either way. The ground state's own program gives the stresses. Our own scripts fit the elastic constants to them, and apply the published formulas."}, "values": {"longitudinal_sound_speed_of_a_polycrystal_in_km/s": 2.81, "shear_sound_speed_of_a_polycrystal_in_km/s": 1.63, "Debye_mean_of_the_sound_speeds_in_km/s": 1.8, "highest_sound_speed_in_any_direction_in_km/s": 3.03, "lowest_sound_speed_in_any_direction_in_km/s": 1.47, "acoustic_impedance_of_a_polycrystal_in_MRayl": 6.8, "Debye_temperature_from_the_elastic_constants_in_K": 155, "least_lattice_thermal_conductivity_at_300_K_by_Cahill's_model_in_W/(m_K)": 0.28, "lattice_thermal_conductivity_at_300_K_by_Slack's_formula_in_W/(m_K)": 2.3}, "structure": {"cell": {"a": 6.892}, "sites": [["K", "4a", 0, 0, 0], ["Br", "4b", 0.5, 0.5, 0.5]], "relaxed_in": "revPBE", "starting_structure": "a measured one from the Crystallography Open Database"}, "notes_on_the_results": {"notes": ["Sound, from the elastic constants by the DFT code's revPBE: in a polycrystal 2.81 km/s lengthwise and 1.63 in shear, from a bulk modulus of 10.6 GPa, a shear modulus of 6.4 GPa and a density of 2.41 g/cm³. Its acoustic impedance is 6.8 MRayl.", "The three waves' speeds in km/s are 3.03, 1.47 and 1.47 along a. Over all directions they range from 1.47 to 3.03.", "Debye temperature: 155 K, from a mean speed of 1.80 km/s, which is over the single crystal's directions and weights the slowest waves most.", "Cahill's model gives 0.28 W/(m K) at 300 K for the conductivity that its lattice would have as a glass, which is roughly the least that it could have.", "Slack's formula gives 2.3 W/(m K) at 300 K, for 2 atoms in the primitive cell and a Grüneisen parameter of 1.49, which is only guessed from Poisson's ratio, 0.25. No scattering of phonons was calculated."]}, "run_times": {"this_calculation": ["revPBE relaxation in a fixed cell for the elastic constants, 2 runs (2 atoms, 6×6×6 k-mesh, 1 step): 1 s each on 4 vCPUs (Intel Xeon)."]}}